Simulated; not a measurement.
{"formula": "Tl2GaTiBr6", "space_group": "P-1", "property": "effective masses", "method": {"name": "r²SCAN+U+rVV10 without spin–orbit coupling or phonons, as the bare bands' conductivity masses, averaged over each edge's carriers at 300 K", "program": "The DFT code and BoltzTraP2 26.3.1"}, "notes": ["A carrier's mass is the harmonic mean over directions.", "The distance to the next band is the least at one k-point, among the states within 0.1 eV of the edge.", "The moments are held in their order, which a real crystal may have lost at 300 K. Another order, even of nearly the same energy, can halve or double a heavy mass.", "Values are capped at 50 mₑ. A heavier mass is only rough, and the interpolation's noise can make it far too light.", "These masses can depend strongly on the U, and with the same U two codes differed by a quarter in one of our tests. Real carriers in such a crystal may hop as small polarons, which are left out.", "The remaining notes are on the crystal's structure and ground state.", "In our tests on five chlorides and bromides, the gap in r²SCAN with a U was up to 1.5 eV too narrow.", "r²SCAN+U+rVV10 can choose the wrong magnetic order, or give one to a crystal that really has none.", "A U can give moments to a compound with one d electron that really has none, as it does the metal SrVO₃, and VO₂, whose ions really pair.", "With a U, an order of the d orbitals can distort a crystal far more than it really does."], "caution": "Some of these results are doubtful; see the notes after them.", "structure": {"cell": {"a": 7.322, "b": 7.331, "c": 7.558, "alpha": 63.48, "beta": 64.43, "gamma": 65.01}, "sites": [["Tl", "2i", 0.2629, 0.2316, 0.2604], ["Ga", "1a", 0, 0, 0], ["Ti", "1h", 0.5, 0.5, 0.5], ["Br", "2i", 0.1759, 0.3596, 0.6883], ["Br", "2i", 0.2971, 0.8023, 0.6685], ["Br", "2i", 0.3545, 0.7507, 0.1854]], "relaxed_in": "r²SCAN+U+rVV10 (U = 1.4 eV on Ti)", "starting_structure": "a calculated one from the Alexandria database"}, "values": {"electron_mass_mₑ": 3.4, "electron_masses_by_direction_mₑ": {"at 7° from a": 1.4, "at 21° from the normal to the ab plane": 6.1, "normal to the ac plane": "over 50"}, "electron_density_of_states_mass_mₑ": 4.0, "effective_density_of_conduction_states_at_300_K_per_cm3": 2e+20, "distance_to_the_next_conduction_band_of_its_spin_eV": 0.04, "hole_mass_mₑ": 7.9, "hole_masses_by_direction_mₑ": {"at 7° from [101]": 3.8, "at 9° from [10−1]": 12, "at 2° from the normal to the ac plane": 29}, "hole_density_of_states_mass_mₑ": 7.1, "effective_density_of_valence_states_at_300_K_per_cm3": 4.8e+20, "distance_to_the_next_valence_band_of_its_spin_eV": 0.0}, "ground_state": {"method": "r²SCAN+U+rVV10", "program": "dft", "energy_above_hull_meV_per_atom": 60, "magnetic_order": "antiferromagnetic"}, "notes_on_the_results": {"notes": ["Electrons: 1.42 mₑ at 7° from a, 6.06 at 21° from the normal to the ab plane and 190 normal to the ac plane, with a harmonic mean of 3.43. Their density-of-states mass, with all bands and valleys, is 3.99 mₑ. At the edge's own wavevector, the next band of its spin lies 0.10 eV higher. Among the states within 0.1 eV of the edge, that vertical distance falls to about 0.04 eV.", "The magnetic cell is twice as large as the crystal's primitive cell. That folds the bands, so the next band can be the same one, brought from another wavevector.", "The remaining notes are on the crystal's structure and ground state.", "The crystal's relaxation began in space group R3 with 10 atoms in the primitive cell, and didn't keep that symmetry.", "The spins lie 7.3 Å or more apart and hardly couple, so they would be paramagnetic at all but the lowest temperatures."], "on_the_method": {"known_error": "We have no test on magnets or on bands as narrow as its electrons' and holes', whose masses depend strongly on the functional and the U, and whose real carriers often hop as small polarons."}}, "run_times": {"this_property": ["r²SCAN+U+rVV10 single point with band energies, 7 runs (20 atoms, 72 k-points, spin-polarised): from 18 s (bands at 1 k-point) to 5.1 min (bands at 320 k-points) on 16 vCPUs, summing to 14 min.", "BoltzTraP2, band interpolation and Boltzmann transport (20 atoms, 10 bands, 588 irreducible k-points): 25 s on 4 vCPUs (AMD EPYC).", "Together these used 3.8 vCPU-hours."]}}